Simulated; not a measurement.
{"formula": "(NH4)3Ta2(NH)3Cl7", "space_group": "Cmcm", "property": "electric field gradients and quadrupole couplings", "method": {"name": "r²SCAN+rVV10", "program": "dft", "known_error": "In our tests on 74 crystals, 83 quadrupole couplings of various elements lay typically 10% from the measured ones, and within 25% four times in five, though small ones can be far off."}, "notes": ["The gradients are for atoms at rest. Vzz is the tensor's principal value of largest size. A coupling is the size of eQVzz/h, for the isotope's tabulated quadrupole moment Q (Stone, IAEA, INDC(NDS)-0833, 2021). A site's number counts its element's sites in the structure's order.", "Spin–orbit coupling is left out, which can move the gradients at and beside Ta. In our tests it moved some heavy elements' by next to nothing, and Bi's in Bi₂Se₃ by over half.", "Our tests had no ²H, and no ¹⁴N in a molecule. Where water or a CH₃, NH₃ or NH₄ group turns, a measured coupling is an average, and can be far smaller.", "The remaining notes are on the crystal's structure and ground state.", "The gap in r²SCAN+rVV10 is typically 20 to 30% too narrow, by our tests."], "caution": "Some of these results are doubtful; see the notes after them.", "structure": {"cell": {"a": 10.813, "b": 19.012, "c": 7.758}, "sites": [["Ta", "4a", 0, 0, 0], ["Ta", "4c", 0, 0.1746, 0.25], ["N", "4c", 0, 0.5989, 0.25], ["N", "4c", 0, 0.9681, 0.25], ["N", "8f", 0, 0.1054, 0.0687], ["N", "8g", 0.2613, 0.8597, 0.25], ["H", "4c", 0, 0.9147, 0.25], ["H", "8f", 0, 0.1373, 0.5374], ["H", "8f", 0, 0.4331, 0.6439], ["H", "8g", 0.0775, 0.6299, 0.25], ["H", "8g", 0.2045, 0.9028, 0.25], ["H", "8g", 0.1473, 0.3805, 0.25], ["H", "16h", 0.2486, 0.1704, 0.6426], ["Cl", "4c", 0, 0.4387, 0.25], ["Cl", "8e", 0.224, 0, 0], ["Cl", "8f", 0, 0.2686, 0.0225], ["Cl", "8g", 0.2243, 0.1871, 0.25]], "relaxed_in": "r²SCAN+rVV10", "starting_structure": "a measured one from the Crystallography Open Database"}, "values": {"sites": {"Ta1": {"Vzz_1e21_V_per_m2": 40.6, "asymmetry": 0.85, "isotope": "181Ta", "quadrupole_coupling_size_MHz": 3109, "highest_NQR_line_MHz": 614}, "Ta2": {"Vzz_1e21_V_per_m2": 22.5, "asymmetry": 0.01, "isotope": "181Ta", "quadrupole_coupling_size_MHz": 1728, "highest_NQR_line_MHz": 370}, "N1": {"Vzz_1e21_V_per_m2": -0.29, "asymmetry": 0.28, "isotope": "14N", "quadrupole_coupling_size_MHz": 0.143, "highest_NQR_line_MHz": 0.117}, "N2": {"Vzz_1e21_V_per_m2": 5.2, "asymmetry": 0.59, "isotope": "14N", "quadrupole_coupling_size_MHz": 2.57, "highest_NQR_line_MHz": 2.3}, "N3": {"Vzz_1e21_V_per_m2": 3.94, "asymmetry": 0.83, "isotope": "14N", "quadrupole_coupling_size_MHz": 1.95, "highest_NQR_line_MHz": 1.86}, "N4": {"Vzz_1e21_V_per_m2": -2.06, "asymmetry": 0.22, "isotope": "14N", "quadrupole_coupling_size_MHz": 1.02, "highest_NQR_line_MHz": 0.82}, "H1": {"Vzz_1e21_V_per_m2": 3.96, "asymmetry": 0.04, "isotope": "2H", "quadrupole_coupling_size_MHz": 0.274, "highest_NQR_line_MHz": 0.208}, "H2": {"Vzz_1e21_V_per_m2": 3.66, "asymmetry": 0.06, "isotope": "2H", "quadrupole_coupling_size_MHz": 0.253, "highest_NQR_line_MHz": 0.193}, "H3": {"Vzz_1e21_V_per_m2": 3.13, "asymmetry": 0.02, "isotope": "2H", "quadrupole_coupling_size_MHz": 0.217, "highest_NQR_line_MHz": 0.164}, "H4": {"Vzz_1e21_V_per_m2": 3.13, "asymmetry": 0.0, "isotope": "2H", "quadrupole_coupling_size_MHz": 0.216, "highest_NQR_line_MHz": 0.162}, "H5": {"Vzz_1e21_V_per_m2": 3.16, "asymmetry": 0.01, "isotope": "2H", "quadrupole_coupling_size_MHz": 0.218, "highest_NQR_line_MHz": 0.164}, "H6": {"Vzz_1e21_V_per_m2": 2.0, "asymmetry": 0.02, "isotope": "2H", "quadrupole_coupling_size_MHz": 0.138, "highest_NQR_line_MHz": 0.105}, "H7": {"Vzz_1e21_V_per_m2": 3.3, "asymmetry": 0.02, "isotope": "2H", "quadrupole_coupling_size_MHz": 0.228, "highest_NQR_line_MHz": 0.172}, "Cl1": {"Vzz_1e21_V_per_m2": 1.46, "asymmetry": 0.46, "Vzz_axis": "along a", "isotope": "35Cl", "quadrupole_coupling_size_MHz": 2.88, "highest_NQR_line_MHz": 1.49}, "Cl2": {"Vzz_1e21_V_per_m2": 9.17, "asymmetry": 0.38, "Vzz_axis": "along a (towards a neighbouring Ta)", "isotope": "35Cl", "quadrupole_coupling_size_MHz": 18.1, "highest_NQR_line_MHz": 9.27}, "Cl3": {"Vzz_1e21_V_per_m2": 6.62, "asymmetry": 0.27, "Vzz_axis": "towards a neighbouring Ta", "isotope": "35Cl", "quadrupole_coupling_size_MHz": 13.1, "highest_NQR_line_MHz": 6.62}, "Cl4": {"Vzz_1e21_V_per_m2": 10.8, "asymmetry": 0.08, "Vzz_axis": "along a (towards a neighbouring Ta)", "isotope": "35Cl", "quadrupole_coupling_size_MHz": 21.4, "highest_NQR_line_MHz": 10.7}}}, "ground_state": {"method": "r²SCAN+rVV10", "program": "dft", "energy_above_hull_meV_per_atom": 95, "magnetic_order": "none"}, "notes_on_the_results": {"notes": ["By Löwdin's projections, Cl2's p orbital along the axis of Vzz holds 1.72 electrons, and the two across it 1.89 each on average; Cl3's p orbital along the axis of Vzz holds 1.78 electrons, and the two across it 1.90 each on average; Cl4's p orbital along the axis of Vzz holds 1.71 electrons, and the two across it 1.90 each on average. These counts move charge from anions to cations, so they compare only between sites with like neighbours, and to about 0.03 electron. In our tests an imbalance of under 0.2 electron followed the gradient poorly.", "Where the asymmetry is near 1, Vzz's sign and axis say little.", "The remaining notes are on the crystal's structure and ground state.", "The crystal's relaxation moved far from the starting structure.", "Its volume ends 6% larger and its cell's a ends 6% longer than in the measured structure from which it began, which is beyond the usual error."]}, "run_times": {"this_property": ["r²SCAN+rVV10 single point with electric field gradients (60 atoms, 48 k-points): 25 s on 16 vCPUs (AMD EPYC).", "r²SCAN+rVV10 single point (60 atoms, 48 k-points): 37 s on 16 vCPUs (AMD EPYC).", "Together these used 17 vCPU-minutes."]}}